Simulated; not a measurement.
{"formula": "C4H6FKN2O6S", "space_group": "P-1", "property": "Seebeck coefficient against doping and temperature", "of": {"carriers": "holes"}, "method": {"name": "Boltzmann equation at a constant relaxation time, on r²SCAN's bands with spin–orbit coupling and without rVV10", "program": "The DFT code and BoltzTraP2 26.3.1", "known_error": "In our only tests with gaps over 1 eV in r²SCAN, on three oxides and TiCoSb, whose gaps reach 2.2 eV, it fell short of all 14 measured coefficients, typically by a third. Our checks add no k-points between the lines that a note describes, so a value can occasionally be off by several times what they show, above all where many bands cross near an edge, as in a supercell."}, "notes": ["Each mass is that of one parabolic band with as many holes and the same conductivity or Seebeck coefficient.", "The values without an axis are for grains of all orientations side by side. In so low a symmetry the axes are the conductivity's principal ones, which are found anew at each doping and temperature.", "While one sign of carrier conducts, the coefficient depends on how the relaxation time changes with energy, and not on its length. The second set of values has scattering in proportion to the density of states, which in doped crystals missed measurements by more, nearly always falling short, and sometimes had the wrong sign.", "The highest power factor is sought among the dopings of 10¹⁷ to 10²¹ per cm³ that give the coefficient the carriers' own sign, and leave the Fermi level within 0.5 eV of the gap.", "Doping only moves the Fermi level in the static crystal's bands, which is crude at 10²¹ per cm³. Phonon drag and polarons are left out, and whether the crystal can be so doped or so heated isn't calculated.", "The remaining notes are on the crystal's structure and ground state.", "The gap in r²SCAN+rVV10 is typically 20 to 30% too narrow, by our tests."], "caution": "Some of these results are doubtful; see the notes after them.", "structure": {"cell": {"a": 6.538, "b": 8.307, "c": 8.831, "alpha": 70.78, "beta": 74.01, "gamma": 71.89}, "sites": [["K", "2i", 0.1731, 0.152, 0.4166], ["C", "2i", 0.3077, 0.2964, 0.903], ["C", "2i", 0.3754, 0.7169, 0.3336], ["C", "2i", 0.4779, 0.5452, 0.7688], ["C", "2i", 0.4817, 0.8176, 0.1688], ["O", "2i", 0.0485, 0.4835, 0.1934], ["O", "2i", 0.034, 0.7963, 0.116], ["O", "2i", 0.0709, 0.9323, 0.7344], ["O", "2i", 0.1856, 0.3344, 0.6261], ["O", "2i", 0.272, 0.7861, 0.4427], ["O", "2i", 0.4846, 0.6966, 0.7514], ["N", "2i", 0.3552, 0.4552, 0.8985], ["N", "2i", 0.3968, 0.5447, 0.3469], ["H", "2i", 0.0427, 0.0096, 0.8038], ["H", "2i", 0.2082, 0.848, 0.7556], ["H", "2i", 0.2452, 0.231, 1.029], ["H", "2i", 0.2571, 0.5182, 0.9835], ["H", "2i", 0.313, 0.4743, 0.4512], ["H", "2i", 0.365, 0.8585, 0.0871], ["S", "2i", 0.0824, 0.3416, 0.7947], ["F", "2i", 0.4832, 0.0337, 0.8145]], "relaxed_in": "r²SCAN+rVV10", "starting_structure": "a measured one from the Crystallography Open Database"}, "values": {"net_doping_per_cm3": [1e+18, 1e+19, 1e+20, 1e+21], "seebeck_coefficient_microvolt_per_K": {"300 K": [746, 547, 348, 143], "600 K": [770, 572, 372, 167], "900 K": [785, 586, 387, 183]}, "seebeck_coefficient_with_scattering_by_density_of_states_microvolt_per_K": {"300 K": [747, 549, 351, 152], "600 K": [773, 574, 375, 170], "900 K": [784, 586, 387, 182]}, "seebeck_coefficient_by_axis_microvolt_per_K": {"best conducting": {"300 K": [755, 556, 357, 151], "600 K": [772, 573, 374, 167], "900 K": [781, 582, 383, 177]}, "second": {"300 K": [724, 526, 327, 129], "600 K": [774, 576, 377, 176], "900 K": [800, 602, 403, 202]}, "third": {"300 K": [733, 534, 334, 119], "600 K": [757, 558, 359, 155], "900 K": [784, 586, 387, 186]}}, "conductivity_over_relaxation_time_1e18_per_ohm_m_s": {"300 K": [0.0017, 0.017, 0.16, 1.4], "600 K": [0.00097, 0.0096, 0.095, 0.84], "900 K": [0.00066, 0.0065, 0.065, 0.58]}, "conductivity_over_relaxation_time_by_axis_1e18_per_ohm_m_s": {"best conducting": {"300 K": [0.0033, 0.033, 0.33, 3.0], "600 K": [0.002, 0.02, 0.2, 1.8], "900 K": [0.0014, 0.014, 0.13, 1.2]}, "second": {"300 K": [0.00089, 0.0089, 0.087, 0.7], "600 K": [0.00048, 0.0048, 0.048, 0.42], "900 K": [0.00034, 0.0034, 0.034, 0.31]}, "third": {"300 K": [0.00079, 0.0079, 0.077, 0.62], "600 K": [0.00041, 0.0041, 0.04, 0.33], "900 K": [0.00027, 0.0027, 0.026, 0.23]}}, "fermi_level_below_the_valence_band_top_eV": {"300 K": [-0.18, -0.12, -0.06, 0.0], "600 K": [-0.41, -0.29, -0.17, -0.04], "900 K": [-0.64, -0.46, -0.28, -0.09]}, "conductivity_mass_in_electron_masses": {"300 K": [17, 17, 17, 20], "600 K": [29, 29, 30, 34], "900 K": [43, 43, 44, 49]}, "seebeck_mass_in_electron_masses": {"300 K": [7.1, 7.1, 6.9, 5.7], "600 K": [4.3, 4.3, 4.2, 3.6], "900 K": [3.2, 3.2, 3.1, 2.8]}, "highest_power_factor_over_relaxation_time_1e10_W_per_m_K2_s": {"300 K": 3.3, "600 K": 2.5, "900 K": 2.0}, "doping_at_that_power_factor_per_cm3": {"300 K": 5e+20, "600 K": 7e+20, "900 K": 8e+20}, "seebeck_coefficient_at_that_power_factor_microvolt_per_K": {"300 K": 200, "600 K": 203, "900 K": 204}, "gap_of_these_bands_eV": 4.58}, "ground_state": {"method": "r²SCAN+rVV10", "program": "dft", "energy_above_hull_meV_per_atom": 135, "magnetic_order": "none"}, "notes_on_the_results": {"notes": ["The holes are so heavy that they may hop rather than move in bands, which the calculation assumes.", "The bands have a gap of 4.58 eV, against a gap of 4.58 eV without spin–orbit coupling.", "Within 0.3 eV of their top, the valence bands have maxima at the zone-boundary point k = (0, 0.5, 0) (one valley) and at a point near k = (0.3, 0.56, 0.17) (2 valleys, 0.09 eV lower). Here k is in the reciprocal axes of the conventional cell. Valleys with a barrier of under 15 meV between them count as one. Where two bands cross, the interpolation can make the crossing look like a valley.", "The sums count the calculated bands' states within 1.2 eV of the band edges, with BoltzTraP2's limit on the Fermi function's argument (fd._FD_XMAX) set to 60. For the second set, our script finds the mean squared velocity at each energy in bins of 0.005 meV, on up to eight randomly shifted k-meshes.", "BoltzTraP2 interpolated the bands from 402 k-points that symmetry leaves distinct, and misses further points near the edges by about 1 meV. The crystal's lattice planes lie up to 8.2 Å apart, so each k-point near a band edge was put on a line of 16 across the zone, at right angles to those planes. As a check, the sums were repeated with lines of half as many, and with a Fourier series that is smoother from one line to the next, each time with other random shifts. That changes the given tables of Seebeck coefficients and conductivities by 2% or less, with a coefficient's size taken as at least 86 μV/K and at most 500.", "The remaining notes are on the crystal's structure and ground state.", "Its volume ends 5% smaller than in the measured structure from which it began. The calculation leaves out thermal and zero-point expansion."]}, "run_times": {"this_property": ["r²SCAN single point, 2 runs (42 atoms): 8 s (24 k-points) and 18 s (100 k-points) on 16 vCPUs (AMD EPYC).", "r²SCAN single point with band energies, 3 runs (42 atoms, 24 k-points): from 9 s (bands at 15 k-points) to 26 s (bands at 131 k-points) on 16 vCPUs (AMD EPYC), summing to 55 s.", "r²SCAN+SOC single point with band energies, 2 runs (42 atoms, 24 k-points): 21 s (bands at 36 k-points) and 59 s (bands at 51 k-points) on 16 vCPUs.", "r²SCAN+SOC single point with band energies, 2 runs (42 atoms, 24 k-points): 6.2 min (bands at 179 k-points) and 6.2 min (bands at 178 k-points) on 16 vCPUs (Intel Xeon).", "BoltzTraP2, band interpolation and Boltzmann transport, 3 runs (42 atoms, 14 bands): from 14 s (402 irreducible k-points) to 20 s (202 irreducible k-points) on 4 vCPUs (AMD EPYC), summing to 53 s.", "BoltzTraP2, band interpolation and search for valleys (42 atoms, 14 bands, 51 irreducible k-points): 1 s on 4 vCPUs (AMD EPYC).", "Together these used 4.1 vCPU-hours."]}}